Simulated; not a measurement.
{"formula": "Ba2ZrSe4", "space_group": "P2_1/m", "property": "electric field gradients and quadrupole couplings", "method": {"name": "r²SCAN+rVV10", "program": "dft", "known_error": "In our tests on 74 crystals, 83 quadrupole couplings of various elements lay typically 10% from the measured ones, and within 25% four times in five, though small ones can be far off."}, "notes": ["The gradients are for atoms at rest. Vzz is the tensor's principal value of largest size. A coupling is the size of eQVzz/h, for the isotope's tabulated quadrupole moment Q (Stone, IAEA, INDC(NDS)-0833, 2021). A site's number counts its element's sites in the structure's order.", "The remaining notes are on the crystal's structure and ground state.", "The gap in r²SCAN+rVV10 is typically 20 to 30% too narrow, by our tests."], "caution": "The crystal's structure or ground state is in some doubt; see the notes after the results.", "values": {"sites": {"Ba1": {"Vzz_1e21_V_per_m2": -6.35, "asymmetry": 0.58, "Vzz_axis": "at 29° to its shortest bond (to Se)", "isotope": "137Ba", "quadrupole_coupling_size_MHz": 36.2, "highest_NQR_line_MHz": 19.1}, "Ba2": {"Vzz_1e21_V_per_m2": -3.85, "asymmetry": 0.69, "Vzz_axis": "at 31° to its shortest bond (to Se)", "isotope": "137Ba", "quadrupole_coupling_size_MHz": 22.0, "highest_NQR_line_MHz": 11.8}, "Zr": {"Vzz_1e21_V_per_m2": 4.27, "asymmetry": 0.2, "isotope": "91Zr", "quadrupole_coupling_size_MHz": 18.2, "highest_NQR_line_MHz": 5.4}, "Se1": {"Vzz_1e21_V_per_m2": 4.43, "asymmetry": 0.68}, "Se2": {"Vzz_1e21_V_per_m2": -5.1, "asymmetry": 0.02}, "Se3": {"Vzz_1e21_V_per_m2": -5.58, "asymmetry": 0.27}}}, "structure": {"cell": {"a": 7.429, "b": 7.198, "c": 9.171, "beta": 108.77}, "sites": [["Ba", "2e", 0.213, 0.25, 0.0503], ["Ba", "2e", 0.2724, 0.25, 0.5678], ["Zr", "2e", 0.7715, 0.25, 0.2004], ["Se", "2e", 0.572, 0.25, 0.376], ["Se", "2e", 0.5921, 0.25, 0.9168], ["Se", "4f", 0.0061, 0.5118, 0.2648]], "relaxed_in": "r²SCAN+rVV10", "starting_structure": "a calculated one from the Alexandria database"}, "ground_state": {"method": "r²SCAN+rVV10", "program": "dft", "energy_above_hull_meV_per_atom": 96, "magnetic_order": "none"}, "notes_on_the_results": {"notes": ["The remaining notes are on the crystal's structure and ground state.", "Another structure of this formula, one built by analogy with a form of Ba₂ZrS₄, in space group I4/mmm, lies 49 meV per atom below the crystal."]}, "run_times": {"this_property": ["r²SCAN+rVV10 single point with electric field gradients (14 atoms, 90 k-points): 15 s on 16 vCPUs (AMD EPYC)."]}}